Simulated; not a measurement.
{"formula": "CdPdCl4", "space_group": "P2_1/c", "property": "spin–orbit splittings at the band edges", "method": {"name": "r²SCAN with spin–orbit coupling", "program": "dft", "known_error": "In our tests on 11 semiconductors with no atom heavier than tellurium, r²SCAN's split-off energies were typically 5% under the measured ones (in Carrier and Wei, arXiv:cond-mat/0403409), while its gaps are usually too narrow, and its spin splittings have had only one test against measurement (Sakano et al., arXiv:1205.3005)."}, "notes": ["The bands, and so the gap, were made self-consistent with spin–orbit coupling, with no atom moved.", "The crystal has an inversion, which with time reversal keeps every level twofold, so no band's spins are split.", "Coordinates of k are in the reciprocal axes of the conventional cell."], "caution": "The crystal's structure or ground state is in some doubt; see the notes after the results.", "structure": {"cell": {"a": 6.295, "b": 3.901, "c": 12.638, "beta": 115.8}, "sites": [["Cd", "2a", 0, 0, 0], ["Pd", "2d", 0.5, 0, 0.5], ["Cl", "4e", 0.2015, 0.1589, 0.867], ["Cl", "4e", 0.3062, 0.503, 0.1198]], "relaxed_in": "r²SCAN+rVV10", "starting_structure": "a calculated one from the Alexandria database"}, "values": {"r²SCAN_gap_without_the_coupling_eV": 1.08, "r²SCAN_gap_with_the_coupling_eV": 1.06, "valence_top_at": "near k = (0.5, 0.46, 0)", "conduction_bottom_at": "zone-boundary point k = (0.5, 0, 0)", "valence_spin_splitting_meV": 0, "valence_spin_splitting_coefficient_α_eV_Å": 0, "conduction_spin_splitting_meV": 0, "conduction_spin_splitting_coefficient_α_eV_Å": 0}, "ground_state": {"method": "r²SCAN+rVV10", "program": "dft", "energy_above_hull_meV_per_atom": 38, "magnetic_order": "none"}, "notes_on_the_results": {"notes": ["Without the coupling, neither edge is a threefold level that lies clear of the other bands, so no split-off energy is given.", "The remaining notes are on the crystal's structure and ground state.", "In our tests on compounds of Rh, Ir, Pd, Pt or Au with oxygen or a halogen, so narrow a gap in r²SCAN+rVV10 was typically 45 to 65% narrower than HSE06's, which may itself be too wide."]}, "run_times": {"this_property": ["r²SCAN single point, 2 runs (12 atoms): 10 s (36 k-points) and 23 s (144 k-points) on 4 vCPUs (Intel Xeon).", "r²SCAN single point with band energies, 2 runs (12 atoms, 36 k-points): 6 s (bands at 59 k-points) and 7 s (bands at 83 k-points) on 16 vCPUs (AMD EPYC).", "r²SCAN single point with band energies (12 atoms, 36 k-points, bands at 47 k-points): 22 s on 4 vCPUs (Intel Xeon).", "r²SCAN+SOC single point with band energies (12 atoms, 36 k-points, with a search for the band edges over many further k-points): 28 s on 16 vCPUs (Intel Xeon).", "Together these used 15 vCPU-minutes."]}}